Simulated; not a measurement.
{"material": "amorphous SiO₂/largely crystalline HfO₂ with an oxide layer of 50% La and 50% Li", "family": "dipole layers between amorphous silica and largely crystalline hafnia", "design": {"dopant": "La", "codopant": "Li", "share": 50}, "added_cations_1e14_per_cm2": {"La": 3.63, "Li": 3.63}, "method": "Learned potentials made this structure. NEP89 quenched the two films, and PET-MAD relaxed them, and then, with every mass set to 25 u, melted the middle of the stack at 5000 K, held it at 3200 K for 4.5 ps, cooled it to 1400 K in 9 ps and then to 100 K, and relaxed it. r²SCAN at 500 eV (PAW, Γ point, dipole correction) then relaxed it for up to 12 steps, towards 0.12 eV/Å. Atoms tagged 0 stayed where the potentials put them, and those tagged 2 moved as one body. The undoped stacks' and crystalline oxides' values were calculated beforehand in the DFT code, with the same PAW files. A threshold shift is the vacuum step of a blank, which is the same stack with a layer of HfO₂, less this stack's.", "check_against_measurements": "This method missed its check: for six elements, differences between mean shifts were 0.32 V off, where 0.25 was allowed and predicting no change gives 0.44. That supports a large change's direction, and not its size. The other quantities are unchecked. No measured shift was compared for Li.", "limits": "There is no silicon channel, gate metal or fixed charge, and the layer was put at the interface by hand. The potentials have no explicit long-range electrostatics. PET-MAD's energies favour large dipoles more than r²SCAN's do, so it probably exaggerates differences between layers. The slab's free faces can set its gap. The melt's height is fixed by an assumed volume for each oxide, which the added thickness mostly repeats.", "note": "This is one small glass. Its step scatters from glass to glass by 0.6 to 1.2 V, depending on the layer, so only the mean of many is a prediction. A state's shares are as the DFT code divides it among the atoms, and another division would give other shares.", "zero_of_the_shifts": "The blank only adds HfO₂ to HfO₂, which should shift nothing, yet its vacuum step lies 0.26 ± 0.05 V from that of the stack with no layer, for an unknown cause. So the zero of these shifts is unsure by about that much, and those from the blank were mostly more negative than the measured ones.", "threshold_shift_of_all_cells_V": {"mean": -0.989, "standard_error": 0.079, "cells": 128, "mean_from_the_stack_with_no_layer": -0.724}, "r2SCAN": {"vacuum_step_hafnia_less_silica_eV": -0.986, "slab_gap_eV": 4.314, "highest_filled_state_shares": {"Si": 0.0, "O": 0.94, "Hf": 0.03, "La": 0.02, "Li": 0.0}, "lowest_empty_state_shares": {"Si": 0.0, "O": 0.4, "Hf": 0.59, "La": 0.01, "Li": 0.0}, "threshold_shift_V": -1.106, "largest_force_left_eV_per_angstrom": 0.477, "dopants": {"La": {"effective_coordination_number": 5.61, "oxygen_bond_angstrom": 2.454, "share_of_its_oxygens_on_Si": 0.5, "share_of_its_oxygens_on_Hf": 0.56}, "Li": {"effective_coordination_number": 3.6, "oxygen_bond_angstrom": 1.946, "share_of_its_oxygens_on_Si": 0.47, "share_of_its_oxygens_on_Hf": 0.67}}, "Si_O_Si_bridges": 41, "oxygens_on_one_Si": 14, "O_O_bonds": 0}, "structure_from_the_learned_potentials": {"cell_angstrom": [10.5, 10.5, 28.0], "elements": "Si O Si Si Si O O O O Si O O Si O O O O O Si O O Si O O Si Si O Si O Si O O O O Si O O Si O Si O O O Si Si O Si Si Si O Si O O O Si O O O O O O O O Si O O O O O Si O O O Hf Hf Hf Hf Hf Hf O Hf O Hf O O O O O Hf Hf O O O O Hf O O O Hf O O O O O Hf O O O O Hf Hf Hf Hf O O O O O O O O Hf O Hf O O O Hf O O O O Hf O O O O Hf O Hf O O Hf O O La La Li O O O La Li O O La Li O O Li", "tags": "1111011000111011111000110010011000100100011110010011110001100100001101111212212111112121222112222111121212112122121122111121122111221122222212221111111111111111", "positions_angstrom": [[0.056, 0.69, 12.598], [0.21, 0.646, 14.176], [6.072, 9.022, 11.01], [2.682, 7.913, 9.235], [8.864, 7.868, 6.26], [0.826, 3.698, 12.648], [3.264, 3.262, 11.634], [5.533, 2.681, 6.597], [7.373, 4.471, 5.957], [2.384, 2.802, 8.813], [7.397, 9.364, 16.736], [9.17, 3.69, 10.193], [4.061, 4.679, 11.636], [10.433, 10.126, 8.488], [5.323, 10.389, 10.476], [8.687, 1.199, 9.677], [9.182, 7.894, 10.294], [3.297, 1.576, 9.512], [7.964, 7.448, 9.31], [9.747, 3.645, 5.308], [7.304, 3.575, 8.401], [9.928, 2.061, 5.688], [7.343, 9.173, 11.992], [1.452, 1.276, 11.918], [4.35, 5.27, 8.717], [6.373, 3.944, 7.108], [3.3, 9.397, 9.19], [0.784, 9.171, 7.476], [3.167, 4.187, 8.598], [1.988, 7.067, 12.15], [0.479, 6.966, 12.728], [6.188, 0.344, 5.578], [8.029, 0.079, 7.424], [1.421, 7.861, 8.162], [1.667, 2.863, 11.567], [2.064, 2.247, 7.35], [4.922, 0.519, 7.931], [6.834, 0.14, 15.893], [10.311, 8.581, 6.339], [8.949, 4.845, 6.09], [3.718, 6.763, 8.797], [1.928, 7.853, 10.691], [4.621, 9.711, 13.687], [8.536, 4.478, 8.956], [4.207, 0.248, 9.338], [1.906, 10.106, 6.793], [2.13, 1.106, 6.216], [8.512, 2.32, 10.891], [5.07, 1.144, 6.431], [5.334, 5.141, 7.449], [4.512, 8.153, 13.296], [7.106, 2.797, 11.475], [5.189, 0.105, 16.079], [7.826, 5.833, 9.522], [7.746, 10.481, 5.818], [3.649, 1.097, 5.633], [9.071, 6.394, 5.585], [4.931, 4.961, 10.214], [5.243, 4.704, 12.689], [9.815, 1.931, 7.318], [0.899, 1.515, 5.218], [4.943, 8.074, 11.727], [9.45, 4.824, 7.647], [9.256, 0.728, 8.256], [8.181, 7.773, 7.745], [7.981, 8.925, 5.378], [2.854, 5.762, 11.768], [9.38, 1.722, 12.112], [8.751, 1.072, 5.101], [4.098, 0.223, 14.835], [6.577, 8.166, 9.708], [1.264, 3.04, 9.952], [3.587, 2.011, 17.447], [7.122, 9.338, 22.47], [5.543, 2.756, 17.493], [8.872, 6.753, 21.371], [5.37, 1.502, 21.368], [3.719, 7.72, 18.671], [5.37, 6.751, 21.372], [5.476, 1.394, 19.217], [6.898, 5.494, 18.656], [8.683, 9.125, 18.927], [9.08, 2.599, 17.325], [2.578, 9.294, 18.073], [1.869, 0.132, 22.839], [5.138, 9.38, 18.746], [0.125, 5.345, 20.892], [2.13, 4.409, 18.184], [0.121, 9.34, 22.471], [1.87, 6.752, 21.375], [0.117, 0.094, 20.887], [1.94, 6.846, 19.306], [4.996, 3.812, 15.885], [3.619, 0.089, 20.884], [0.121, 4.088, 22.473], [7.122, 2.615, 21.081], [1.868, 2.938, 22.896], [5.418, 6.777, 19.293], [7.161, 6.384, 14.72], [5.384, 7.244, 14.278], [0.031, 6.485, 16.976], [8.872, 8.189, 22.898], [0.203, 1.316, 17.293], [5.37, 0.13, 22.841], [8.861, 7.768, 17.225], [0.122, 7.87, 21.08], [7.634, 4.504, 14.614], [10.449, 9.127, 17.146], [8.869, 0.131, 22.845], [3.621, 0.422, 18.672], [8.872, 1.502, 21.37], [3.621, 9.338, 22.469], [10.465, 10.437, 18.707], [1.87, 8.192, 22.899], [7.173, 1.278, 17.116], [8.834, 6.397, 19.059], [7.123, 0.088, 20.885], [3.62, 7.864, 21.083], [8.072, 6.444, 12.841], [10.293, 9.692, 12.042], [3.444, 6.833, 16.889], [7.049, 10.282, 18.772], [0.12, 2.622, 21.078], [9.014, 8.089, 12.304], [2.012, 4.525, 15.298], [7.122, 7.865, 21.082], [8.868, 5.38, 22.842], [3.357, 4.814, 16.627], [8.837, 1.182, 19.153], [1.79, 1.104, 19.326], [5.371, 2.938, 22.895], [3.617, 5.337, 20.889], [0.406, 5.516, 18.666], [5.015, 4.387, 18.459], [7.118, 5.339, 20.887], [3.62, 2.615, 21.081], [5.369, 5.379, 22.845], [3.619, 4.086, 22.472], [8.872, 2.939, 22.898], [1.868, 1.504, 21.367], [3.982, 1.718, 14.3], [5.371, 8.189, 22.895], [7.121, 4.086, 22.47], [1.87, 5.381, 22.852], [8.823, 7.499, 15.113], [1.606, 8.292, 15.885], [6.166, 2.794, 13.718], [1.269, 2.694, 18.409], [2.879, 7.802, 13.34], [2.672, 10.252, 15.43], [10.09, 3.739, 18.524], [10.12, 4.911, 14.156], [3.521, 4.127, 19.503], [7.402, 3.711, 17.882], [7.174, 6.48, 16.922], [1.561, 2.026, 15.262], [6.693, 4.804, 11.301], [9.896, 3.212, 15.653], [7.24, 0.751, 14.515], [0.239, 9.146, 10.309]]}, "structure_after_r2SCAN": {"cell_angstrom": [10.5, 10.5, 28.0], "elements": "Si O Si Si Si O O O O Si O O Si O O O O O Si O O Si O O Si Si O Si O Si O O O O Si O O Si O Si O O O Si Si O Si Si Si O Si O O O Si O O O O O O O O Si O O O O O Si O O O Hf Hf Hf Hf Hf Hf O Hf O Hf O O O O O Hf Hf O O O O Hf O O O Hf O O O O O Hf O O O O Hf Hf Hf Hf O O O O O O O O Hf O Hf O O O Hf O O O O Hf O O O O Hf O Hf O O Hf O O La La Li O O O La Li O O La Li O O Li", "tags": "1111011000111011111000110010011000100100011110010011110001100100001101111212212111112121222112222111121212112122121122111121122111221122222212221111111111111111", "positions_angstrom": [[0.208, 0.648, 12.513], [0.505, 0.419, 14.083], [6.092, 9.123, 10.972], [2.693, 7.925, 9.206], [8.864, 7.868, 6.26], [0.955, 3.678, 12.679], [3.339, 3.373, 11.564], [5.533, 2.681, 6.597], [7.373, 4.471, 5.957], [2.384, 2.802, 8.813], [7.338, 9.604, 16.373], [9.225, 3.704, 10.166], [4.117, 4.792, 11.625], [10.433, 10.126, 8.488], [5.318, 10.475, 10.466], [8.736, 1.187, 9.685], [9.162, 7.93, 10.314], [3.284, 1.583, 9.512], [7.978, 7.478, 9.324], [9.747, 3.645, 5.308], [7.304, 3.575, 8.401], [9.928, 2.061, 5.688], [7.329, 9.382, 11.96], [1.602, 1.288, 11.89], [4.35, 5.27, 8.717], [6.373, 3.944, 7.108], [3.318, 9.402, 9.18], [0.784, 9.171, 7.476], [3.167, 4.187, 8.598], [2.014, 7.174, 12.119], [0.54, 7.095, 12.765], [6.188, 0.344, 5.578], [8.029, 0.079, 7.424], [1.421, 7.861, 8.162], [1.764, 2.887, 11.547], [2.064, 2.247, 7.35], [4.922, 0.519, 7.931], [7.067, 0.466, 15.552], [10.311, 8.581, 6.339], [8.949, 4.845, 6.09], [3.718, 6.763, 8.797], [1.916, 7.863, 10.643], [4.74, 9.768, 13.8], [8.526, 4.489, 8.96], [4.197, 0.267, 9.327], [1.906, 10.106, 6.793], [2.13, 1.106, 6.216], [8.634, 2.314, 10.877], [5.07, 1.144, 6.431], [5.334, 5.141, 7.449], [4.508, 8.267, 13.262], [7.196, 2.716, 11.41], [5.452, 0.862, 15.714], [7.819, 5.854, 9.513], [7.746, 10.481, 5.818], [3.649, 1.097, 5.633], [9.071, 6.394, 5.585], [4.961, 5.041, 10.2], [5.332, 4.875, 12.641], [9.815, 1.931, 7.318], [0.899, 1.515, 5.218], [4.963, 8.197, 11.711], [9.45, 4.824, 7.647], [9.256, 0.728, 8.256], [8.181, 7.773, 7.745], [7.981, 8.925, 5.378], [2.922, 5.875, 11.847], [9.569, 1.741, 12.071], [8.751, 1.072, 5.101], [4.208, 0.502, 14.698], [6.589, 8.224, 9.705], [1.282, 3.061, 9.962], [3.595, 2.446, 17.048], [7.156, 9.706, 22.068], [5.634, 3.043, 17.086], [8.906, 7.121, 20.969], [5.403, 1.87, 20.966], [3.676, 8.123, 18.282], [5.403, 7.119, 20.97], [5.502, 1.732, 18.793], [6.885, 5.796, 18.281], [8.672, 9.412, 18.553], [9.18, 2.853, 17.103], [2.303, 9.691, 18.069], [1.902, 0.5, 22.437], [5.056, 9.761, 18.235], [0.158, 5.713, 20.49], [2.205, 4.829, 17.798], [0.155, 9.708, 22.068], [1.903, 7.12, 20.973], [0.151, 0.462, 20.484], [1.927, 7.188, 18.92], [5.106, 4.134, 15.501], [3.652, 0.457, 20.482], [0.155, 4.456, 22.07], [7.155, 2.983, 20.678], [1.902, 3.306, 22.494], [5.401, 7.135, 18.872], [7.073, 6.432, 14.37], [5.232, 7.207, 14.192], [-0.023, 6.779, 16.49], [8.906, 8.557, 22.496], [0.327, 1.57, 16.969], [5.403, 0.498, 22.439], [8.824, 8.07, 16.886], [0.155, 8.238, 20.678], [7.776, 4.636, 14.334], [10.368, 9.43, 16.736], [8.902, 0.499, 22.443], [3.585, 0.802, 18.23], [8.905, 1.87, 20.968], [3.655, 9.706, 22.067], [10.667, 10.685, 18.344], [1.904, 8.56, 22.497], [7.415, 1.556, 16.79], [8.857, 6.757, 18.646], [7.156, 0.456, 20.483], [3.653, 8.232, 20.681], [7.778, 6.609, 12.443], [10.327, 9.702, 11.918], [3.393, 7.238, 16.528], [7.097, 10.606, 18.411], [0.154, 2.99, 20.676], [8.884, 8.256, 12.404], [2.103, 4.773, 15.015], [7.155, 8.233, 20.679], [8.901, 5.748, 22.44], [3.475, 5.209, 16.271], [8.935, 1.486, 18.814], [1.851, 1.585, 18.953], [5.404, 3.306, 22.493], [3.65, 5.705, 20.487], [0.453, 5.883, 18.243], [5.057, 4.71, 18.031], [7.152, 5.707, 20.485], [3.653, 2.983, 20.679], [5.402, 5.747, 22.442], [3.653, 4.454, 22.07], [8.906, 3.307, 22.496], [1.901, 1.872, 20.965], [3.915, 1.835, 13.891], [5.404, 8.557, 22.493], [7.154, 4.454, 22.068], [1.904, 5.749, 22.449], [8.711, 7.788, 14.523], [1.449, 8.789, 15.341], [6.259, 2.87, 13.461], [1.405, 3.107, 17.999], [2.859, 8.069, 13.226], [2.965, 10.568, 15.634], [10.202, 4.079, 18.189], [10.253, 5.14, 14.084], [3.567, 4.484, 19.107], [7.462, 4.005, 17.556], [7.222, 6.72, 16.517], [1.684, 2.311, 14.978], [6.724, 5.445, 11.3], [10.015, 3.371, 15.399], [7.589, 0.932, 14.17], [0.168, 9.02, 10.246]]}, "run_times": ["melt and quench of 2 cells with the learned potential PET-MAD, 64 runs (160 atoms): 3,018 to 5,734 s each on 4 vCPUs (AMD EPYC, Intel Xeon).", "r²SCAN relaxation, 128 runs (160 atoms): 147 to 932 s each on 16 vCPUs (AMD EPYC, Intel Xeon).", "HSE06 single point, 4 runs (160 atoms): 391 to 880 s each on 16 vCPUs (AMD EPYC, Intel Xeon)."]}